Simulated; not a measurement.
{"formula": "Cu6ZnGa2", "space_group": "C2/m", "property": "orbital make-up of the electronic states", "method": {"name": "r²SCAN, with Löwdin's projections of the states", "program": "our DFT code", "known_error": "In our tests on 61 crystals, our DFT code and VASP agreed within 0.05 eV on a centre and 1 point on a share nine times in ten, but another choice of orbitals often changes a share by 10 to 60% of itself, and typically moves a centre by 0.1 eV, or by 0.3 for an early metal's d and 0.7 for a metal's p."}, "notes": ["Our DFT code projects the states on free atoms' orbitals, made orthogonal by Löwdin's method, and our own script averages over energy, so counts and shares are approximate.", "A shell's centre is the mean energy of the middle 80% of its filled states, over all its element's atoms, and its marks are the means around their 10% and 90% points. Its count includes its share of the bonds, so a formally empty shell has one too.", "In our tests against measurement (in arXiv:1505.05245 and arXiv:2007.11150), r²SCAN put the d states of Zn and Cd 1.6 to 3.2 eV too high.", "Energies are from the Fermi level, and states are counted down to −12 eV, or −17 for Zn 3d, Ga 4s and Ga 4p. A shell may have gaps between its marks, so its centre is a mean and needn't be a level. Weight in a distant band can pull a mark far out, and the centre too.", "Densities of states are of both spins, and are converged to about 5%, except beside narrow peaks and in dips. Those at the Fermi level are averaged over about 0.1 eV, so beside a steep edge they take in its tail.", "The rest of the states lies in shells that aren't named, such as most elements' outer s, or in no orbital, as between the atoms. Most metals' empty p shells aren't projected on, so their neighbours' counts and shares take in part of that weight."], "structure": {"cell": {"a": 7.966, "b": 3.752, "c": 7.712, "beta": 105.41}, "sites": [["Cu", "4i", 0.0008, 0, 0.3354], ["Cu", "4i", 0.3349, 0, 0.1098], ["Cu", "4i", 0.3354, 0, 0.445], ["Zn", "2a", 0, 0, 0], ["Ga", "4i", 0.3262, 0, 0.7663]], "relaxed_in": "r²SCAN", "starting_structure": "a calculated one from the Alexandria database"}, "values": {"filled_shells": {"Cu 3d": {"electrons_per_atom": 9.8, "centre_eV": -3.44, "lower_mark_eV": -4.7, "upper_mark_eV": -2.3}, "Zn 3d": {"electrons_per_atom": 10.0, "centre_eV": -8.01, "lower_mark_eV": -8.3, "upper_mark_eV": -7.4}, "Ga 4s": {"electrons_per_atom": 1.4, "centre_eV": -7.33, "lower_mark_eV": -10.2, "upper_mark_eV": -1.6}, "Ga 4p": {"electrons_per_atom": 3.0, "centre_eV": -4.08, "lower_mark_eV": -7.8, "upper_mark_eV": -0.7}}, "states_at_the_fermi_level_per_eV_per_atom": 0.26, "mean_states_per_eV_per_atom_in_ranges_from_the_fermi_level": {"−1.5 to 0 eV": 0.31, "−0.3 to 0 eV": 0.28, "0 to 0.3 eV": 0.25, "0 to 1.5 eV": 0.23}, "shares_at_the_fermi_level_percent": {"Ga 4p": 36, "Cu 3d": 23, "Ga 4s": 7, "the rest": 33}, "states_at_the_fermi_level_per_eV_per_atom_of_its_element": {"Cu 3d": 0.092, "Zn 3d": 0.009, "Ga 4s": 0.079, "Ga 4p": 0.43}}, "ground_state": {"method": "r²SCAN", "program": "our DFT code", "energy_above_hull_meV_per_atom": 28, "magnetic_order": "none"}, "notes_on_the_results": {"notes": ["Within 1.5 eV of the Fermi level the density of states, per eV and atom and averaged over about 0.1 eV, is highest (0.39) at the lower end of that range. Within 1.5 eV of the Fermi level it is lowest (0.21) at +0.80 eV."]}, "run_times": {"this_property": ["Our DFT code, r²SCAN single point with density of states (9 atoms, 605 k-points, 3,249-point k-mesh for the density of states): 59 s on 16 vCPUs (AMD EPYC)."]}}